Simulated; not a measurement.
{"formula": "LaAsS", "space_group": "Pnma", "property": "electric field gradients and quadrupole couplings", "method": {"name": "r²SCAN", "program": "dft", "known_error": "In our tests on 74 crystals, 83 quadrupole couplings of various elements lay typically 10% from the measured ones, and within 25% four times in five, though small ones can be far off."}, "notes": ["The gradients are for atoms at rest. Vzz is the tensor's principal value of largest size. A coupling is the size of eQVzz/h, for the isotope's tabulated quadrupole moment Q (Stone, IAEA, INDC(NDS)-0833, 2021). A site's number counts its element's sites in the structure's order.", "The remaining notes are on the crystal's structure and ground state.", "A crystal with this formula and space group has been made, but this one began from another, predicted structure, and needn't have the same arrangement of atoms."], "caution": "The crystal's structure or ground state is in some doubt; see the notes after the results.", "structure": {"cell": {"a": 5.751, "b": 5.74, "c": 17.665}, "sites": [["La", "4c", 0.0099, 0.25, 0.1439], ["La", "4c", 0.4893, 0.25, 0.8501], ["As", "8d", 0.213, 0.0332, 0.5021], ["S", "4c", 0.0087, 0.25, 0.3123], ["S", "4c", 0.4926, 0.25, 0.6831]], "relaxed_in": "r²SCAN", "starting_structure": "a guess, made by putting other elements into another crystal's structure, and relaxing or resizing it with learned potentials"}, "values": {"sites": {"La1": {"Vzz_1e21_V_per_m2": 3.35, "asymmetry": 0.38, "isotope": "139La", "quadrupole_coupling_size_MHz": 16.7, "highest_NQR_line_MHz": 3.52}, "La2": {"Vzz_1e21_V_per_m2": 3.44, "asymmetry": 0.62, "isotope": "139La", "quadrupole_coupling_size_MHz": 17.1, "highest_NQR_line_MHz": 3.52}, "As": {"Vzz_1e21_V_per_m2": -29.7, "asymmetry": 0.36, "Vzz_axis": "along c", "isotope": "75As", "quadrupole_coupling_size_MHz": 224, "highest_NQR_line_MHz": 114}, "S1": {"Vzz_1e21_V_per_m2": -1.86, "asymmetry": 0.36, "isotope": "33S", "quadrupole_coupling_size_MHz": 3.13, "highest_NQR_line_MHz": 1.6}, "S2": {"Vzz_1e21_V_per_m2": -2.02, "asymmetry": 0.2, "isotope": "33S", "quadrupole_coupling_size_MHz": 3.38, "highest_NQR_line_MHz": 1.7}}}, "ground_state": {"method": "r²SCAN", "program": "dft", "energy_above_hull_meV_per_atom": 0, "magnetic_order": "none"}, "notes_on_the_results": {"notes": ["By Löwdin's projections, As's p orbital along the axis of Vzz holds 1.45 electrons, and the two across it 1.00 each on average. These counts move charge from anions to cations, so they compare only between sites with like neighbours, and to about 0.03 electron. In our tests such counts followed large changes of a gradient, but not always those of about 10%.", "The remaining notes are on the crystal's structure and ground state.", "Learned potentials relaxed some other structures of this formula and put them higher, and DFT didn't calculate them, so one may still be lower.", "In r²SCAN, a gap as narrow as this crystal's is often half the real one, or less."]}, "run_times": {"this_property": ["r²SCAN single point with electric field gradients (24 atoms, 80 k-points): 14 s on 16 vCPUs (AMD EPYC).", "r²SCAN single point (24 atoms, 80 k-points): 28 s on 16 vCPUs (AMD EPYC).", "Together these used 11 vCPU-minutes."]}}